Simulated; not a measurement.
{"formula": "Sc2Se3", "space_group": "Fddd", "property": "point defect", "of": {"defect": "Hf on Sc's site", "site": ["Sc", "16g", 0.125, 0.125, 0.042]}, "method": {"name": "HSE06 supercell at one k-point, with the atoms held where r²SCAN left them after a search in PBEsol, and corrected for its size", "program": "VASP 6.6.1, with our DFT code for the band gap and the permittivities, and pydefect 0.10.1 for the correction", "known_error": "Twenty donors' levels were 0.13 eV from measured ones on average, but the eight deeper than 0.1 eV were 0.3 off and the worst 1.2."}, "notes": ["Charges from +1 to −1 were calculated, in a supercell of 60 atoms whose images lie 10.9 Å apart. There, at one mean-value k-point, away from Γ, VASP relaxed nine defect structures with PBEsol, and then, with r²SCAN, the best at each charge that the defect held. A relaxation stops, often at its first step in the second functional, once it is predicted to gain under 4 meV more in the first or 8 meV in the second, and that gain is counted. One that runs out of steps may have up to 50 meV left. The size correction (after Kumagai and Oba) uses a static permittivity of 21 to 22 by axis. Of two sites it is on the one that is lowest at a charge of +1, by 0.08 eV in PBEsol. Its other charges were started only there, and on another site its levels may differ.", "Only the nearest neighbours are listed, so longer bonds may be left out.", "A shallow level's depth isn't the hybrid's own, since the model takes its mass and permittivity from the study in r²SCAN."], "caution": "Some of these results are doubtful; see the notes after them.", "values": {"host_band_gap_eV": 1.46, "stable_charges": [1, 0], "further_charges_may_be_stable": true, "transition_levels": [{"charges": "+1/0", "above_valence_band_eV": 1.44, "below_conduction_band_eV": 0.02, "kind": "shallow donor"}]}, "structure": {"origin_choice": 2, "cell": {"a": 7.724, "b": 10.88, "c": 23.077}, "sites": [["Sc", "16g", 0.125, 0.125, 0.042], ["Sc", "16g", 0.125, 0.125, 0.3762], ["Se", "16e", 0.3704, 0.125, 0.125], ["Se", "32h", 0.1198, 0.3722, 0.2066]], "relaxed_in": "r²SCAN", "starting_structure": "a calculated one from the Materials Project"}, "ground_state": {"method": "r²SCAN", "program": "our DFT code", "energy_above_hull_meV_per_atom": 0, "magnetic_order": "none"}, "notes_on_the_results": {"notes": ["VASP then ran HSE06 on two of the defect's structures and on the perfect cell, with the atoms held. Those are the states that were stable in r²SCAN or might become so, and the hybrid hasn't tested any other charge. The valence-band top is the perfect cell's highest level, moved by r²SCAN's step from its k-point to the true top, and the gap of 1.5 eV is HSE06's by our DFT code.", "As the Fermi level rises through the gap, the defect's charge goes from +1 to 0. (+1/0) is shallow: no deeper state of its electron was found, and a hydrogen-like model with a calculated band mass of 0.52 free-electron masses binds it by roughly 0.016 eV. No negative state was found to be stable in the gap.", "Counting from the valence-band top, the study from r²SCAN's energies, in the same gap, has (+1/0) shallow, about 0.016 eV from the conduction-band bottom by a hydrogen-like model.", "At a charge of +1, it has 6 Se at 2.67 Å, where Sc had 6 Se at 2.69 to 2.73 Å.", "Where Hf has a partly filled d or f shell, its levels are less sure, since its structures and spins are r²SCAN's, and a hybrid too can misplace such a shell. At a charge of −1 the extra electrons spread widely from each of the search's usual starting structures that settled in PBEsol, whose conduction band lies too low. So four distorted starting structures were relaxed again at a k-point where that band lies 0.21 eV higher. None gave a settled structure with those electrons localised in the gap. A DX centre isn't ruled out.", "The remaining notes are on the crystal's structure and ground state.", "At its size, the gap in r²SCAN is typically 20 to 40% too narrow, by our tests, and can be under half the real one."]}, "run_times": {"this_property": ["Our DFT code, r²SCAN single point (20 atoms, 25 k-points): 17 s on 4 vCPUs (Intel Xeon Platinum 8488C).", "Our DFT code, HSE06 single point (20 atoms, 32 k-points): 48 min on 32 vCPUs (AMD EPYC).", "Our DFT code, r²SCAN single point with band energies (20 atoms, 63 k-points, bands at 4 k-points): 27 s on 4 vCPUs (AMD EPYC).", "Our DFT code, r²SCAN DFPT Γ-point phonons, permittivity and Born charges with their ground state (20 atoms, 48 k-points, further k-points of its own for the field's response): 8 s on one H100 GPU.", "pydefect, finite-size charge corrections, 9 runs: 2 to 4 s each on 4 vCPUs, summing to 27 s.", "Its runs, timed or not, include those on the perfect crystal, and the semilocal search for the defect's structures."]}}